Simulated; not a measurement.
{"formula": "La2GaAlO6", "space_group": "C2/m", "property": "lattice thermal conductivity", "of": {"temperature_K": 300}, "method": {"name": "the phonons' Boltzmann equation with three-phonon, four-phonon and isotope scattering, and wave-like tunnelling between branches, on forces from r²SCAN", "program": "The DFT code, phono3py 4.13 and FourPhonon 1.3, with our own scripts for the force constants", "known_error": "In our test of r²SCAN near 300 K on 44 crystals that are bonded in three dimensions, it lay typically 13% above single crystals' measured values and 50% above polycrystals', and one in ten was off by a factor of 2."}, "notes": ["Ga and Al are ordered here on sites with like surroundings, over which a real sample may mix them at random. The conductivity is the ordered model's. Scattering by disorder is left out, so the disordered alloy's may be several times lower, above all where it mixes unlike masses.", "The conductivity is a mean over directions, for the perfect lattice as it is at 0 K, whether or not that survives to this temperature.", "The force constants were fitted to the forces in 142 randomly displaced supercells, with Born charges found by perturbation theory with r²SCAN.", "The strongest bonds set the cubic forces' share, which says little of a loosely held atom.", "The carriers' medians are weighted by the heat that each mode carries, and that of the free path needn't be the product of the other two. These medians follow whichever modes still carry the heat, so more scattering can raise them.", "Branches are counted from the lowest at each wavevector.", "The phonons' mesh has 810 wavevectors, and a listed mode's share of the heat is that of all its equivalent wavevectors together. The modes nearest Γ also stand for the longer waves that the mesh misses, so their shares, and those of the lowest frequencies, depend on the mesh.", "Tunnelling between branches is in the conductivity, and is left out of the shares of the heat and of the medians.", "An element's sites are numbered in the order in which the structure lists them.", "Wavevectors q are in the reciprocal axes of the conventional cell.", "The remaining notes are on the crystal's structure and ground state.", "The gap in r²SCAN is typically 20 to 30% too narrow, by our tests."], "structure": {"cell": {"a": 9.402, "b": 5.424, "c": 5.46, "beta": 125.44}, "sites": [["La", "4i", 0.2499, 0, 0.747], ["Ga", "2a", 0, 0, 0], ["Al", "2d", 0, 0.5, 0.5], ["O", "4i", 0.2546, 0, 0.1967], ["O", "8j", 0.0304, 0.2542, 0.2853]], "relaxed_in": "r²SCAN", "starting_structure": "a calculated one from the Alexandria database"}, "values": {"conductivity_W_per_m_K": 5.1, "conductivity_by_axis_W_per_m_K": {"a": 4.6, "b": 5.5, "c": 5.8}, "principal_conductivities_W_per_m_K": [4.0, 5.5, 5.8], "isotopically_pure_conductivity_W_per_m_K": 5.1, "conductivity_in_100_nm_grains_W_per_m_K": 4.1, "conductivity_by_axis_within_one_100_nm_grain_W_per_m_K": {"a": 3.7, "b": 4.6, "c": 4.4}, "frequency_below_which_heat_is_carried_in_100_nm_grains_cm-1": {"50%": 110, "90%": 456}, "percent_of_heat_by_the_lowest_three_branches_in_100_nm_grains": 49, "lattice_thermal_diffusivity_mm2_per_s": 1.8, "isochoric_heat_capacity_MJ_per_m3_K": 2.85, "heat_carriers": {"median_free_path_nm": 9.9, "median_speed_km_per_s": 3.2, "median_lifetime_ps": 3.8, "percent_of_heat_capacity_that_carries_half_the_heat": 1.7}, "frequency_below_which_heat_is_carried_cm-1": {"50%": 83, "90%": 422}, "percent_of_heat_by_frequency_cm-1": {"0 to 100": 58, "100 to 200": 14, "200 to 300": 10, "300 to 400": 6, "400 to 500": 5, "500 to 600": 6, "over 600": 1}, "percent_of_heat_by_branch": {"1": 17, "2": 23, "3": 19, "4": 2, "5": 1, "6": 2, "7 to 30": 35}, "modes_that_carry_the_most_heat": [{"branch": 3, "at": "q = (0, 0, 1/9)", "equivalent_wavevectors": 2, "frequency_cm-1": 59, "speed_km_per_s": 6.6, "lifetime_ps": 27, "percent_of_heat": 4.6}, {"branch": 3, "at": "q = (1/5, 0, −1/9)", "equivalent_wavevectors": 2, "frequency_cm-1": 56, "speed_km_per_s": 6.8, "lifetime_ps": 23, "percent_of_heat": 4.0}, {"branch": 3, "at": "q = (0, 1/9, 0)", "equivalent_wavevectors": 2, "frequency_cm-1": 49, "speed_km_per_s": 6.9, "lifetime_ps": 16, "percent_of_heat": 2.5}, {"branch": 2, "at": "q = (1/5, 1/9, −1/9)", "equivalent_wavevectors": 4, "frequency_cm-1": 44, "speed_km_per_s": 3.9, "lifetime_ps": 23, "percent_of_heat": 2.2}, {"branch": 2, "at": "q = (1/5, 0, −1/9)", "equivalent_wavevectors": 2, "frequency_cm-1": 30, "speed_km_per_s": 3.8, "lifetime_ps": 31, "percent_of_heat": 1.7}, {"branch": 2, "at": "q = (0, 0, 1/9)", "equivalent_wavevectors": 2, "frequency_cm-1": 31, "speed_km_per_s": 3.6, "lifetime_ps": 34, "percent_of_heat": 1.7}, {"branch": 2, "at": "q = (0, 1/9, 1/9)", "equivalent_wavevectors": 4, "frequency_cm-1": 45, "speed_km_per_s": 3.8, "lifetime_ps": 16, "percent_of_heat": 1.5}, {"branch": 2, "at": "q = (1/5, 1/9, 0)", "equivalent_wavevectors": 4, "frequency_cm-1": 42, "speed_km_per_s": 3.7, "lifetime_ps": 17, "percent_of_heat": 1.5}], "heat_capacity_weighted_anharmonic_linewidth_percent_of_frequency": 3.1, "cubic_forces_at_classical_thermal_displacements_percent_of_harmonic": 13, "four_phonon_percent_of_heat_carrying_phonons_scattering": 11, "tunnelling_percent_of_conductivity": 11}, "ground_state": {"method": "r²SCAN", "program": "dft", "energy_above_hull_meV_per_atom": 4, "magnetic_order": "none"}, "notes_on_the_results": {"notes": ["The direction of the lowest principal value lies along the normal to b and c.", "The conductivity would be 13% higher without four-phonon scattering, and 2% lower in the relaxation-time approximation.", "Our own correction for the longest sound waves, which phono3py's mesh samples poorly, gives 11% of the conductivity.", "The grains' walls are taken to scatter every phonon. The conductivity in grains includes 0.57 W/(m K) of tunnelling, which was calculated again with the walls' scattering added to the modes' widths. The values by axis within one grain include tunnelling.", "Tunnelling isn't calculated again for the mean values without four-phonon scattering and with one isotope of each element, but is held at 0.56 W/(m K).", "By the fitted force constants, the lowest optical mode at Γ is 40 cm⁻¹, with 100% of its kinetic energy on O (100% on O2); and the lowest mode of the waves that double the cell, at the zone-boundary point q = (1, 0, 0), is 34 cm⁻¹, moving the atoms mostly along b, with 59% of its kinetic energy on La and 41% on O (40% on O2). Under 40 cm⁻¹ the fit can be off by tens of cm⁻¹, and can hide a weak instability. A mode can be low because its atoms are heavy, so these shares needn't show which atom is held most loosely.", "A separate calculation of its harmonic spectrum, by frozen waves, found no imaginary mode at its own wavevectors.", "The remaining notes are on the crystal's structure and ground state.", "The crystal's relaxation began in space group P2_1/c with 20 atoms in the primitive cell, and ended within 0.03 Å of the higher symmetry of space group C2/m."]}, "run_times": {"this_property": ["Drawing of randomly displaced supercells: 2 s on 4 vCPUs (AMD EPYC).", "r²SCAN single point, 144 runs: from 10 s (30 atoms, 9 k-points) to 32 s (50 atoms, 9 k-points) on 4 vCPUs, summing to 48 min.", "r²SCAN single point, 2 runs (50 atoms, 12 k-points): 12 s each on 16 vCPUs (AMD EPYC).", "r²SCAN DFPT permittivity and Born charges with their ground state (10 atoms, 72 k-points, further k-points of its own for the field's response): 12 s on 16 vCPUs (AMD EPYC).", "phono3py and FourPhonon, phonon Boltzmann transport with three-phonon scattering and randomly sampled four-phonon processes, after a fit of force constants to given forces (10 atoms, 810 three-phonon q-points): 5.5 min on 16 vCPUs (AMD EPYC).", "Together these used 4.8 vCPU-hours."]}}